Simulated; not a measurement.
{"formula": "ZrTa2Ga2", "space_group": "P4/mbm", "property": "plasma frequency and Fermi velocity", "method": {"name": "r²SCAN", "program": "The DFT code and BoltzTraP2 26.3.1", "known_error": "In our tests on 28 metals, its plasma frequencies missed the measured ones by 13% in the median and were mostly too high, most of all in the magnets Fe and FeSn, at 1.7 and 2.6 times the measured."}, "notes": ["BoltzTraP2 interpolated the bands from 294 irreducible k-points. The sums over the Fermi surface are at 300 K, without spin–orbit coupling. The plasma frequency is Drude's, unscreened. All electrons are taken to have one mean free path λ, which isn't calculated. Correlations that make electrons heavier are left out."], "structure": {"cell": {"a": 7.076, "c": 3.482}, "sites": [["Zr", "2a", 0, 0, 0], ["Ta", "4h", 0.1743, 0.6743, 0.5], ["Ga", "4g", 0.3761, 0.8761, 0]], "relaxed_in": "r²SCAN", "starting_structure": "a calculated one from the Open Quantum Materials Database"}, "values": {"plasma_frequency_eV": 4.34, "rms_fermi_velocity_1e5_m_per_s": 4.86, "resistivity_times_mean_free_path_1e-16_ohm_m2": 13.1, "lowest_plasma_frequency_eV": 3.35, "highest_plasma_frequency_eV": 5.84, "resistivity_times_mean_free_path_along_best_axis_1e-16_ohm_m2": 7.47, "resistivity_times_mean_free_path_along_worst_axis_1e-16_ohm_m2": 20.9}, "ground_state": {"method": "r²SCAN", "program": "dft", "energy_above_hull_meV_per_atom": 110, "magnetic_order": "none"}, "notes_on_the_results": {"notes": ["The plasma frequency is 3.35 eV in the ab plane and 5.84 along c, with a root mean square of 4.34. On their own k-mesh, these sums have 0.53 states per eV and atom at the Fermi level.", "The resistivity times λ is 20.9 × 10⁻¹⁶ Ω m² in the ab plane and 7.47 along c, with a harmonic mean of 13.1."]}, "run_times": {"this_property": ["r²SCAN single point with band energies (10 atoms, 252 k-points, bands at 54 k-points): 28 s on 4 vCPUs (Intel Xeon).", "r²SCAN single point with band energies, 4 runs (10 atoms, 252 k-points): from 12 s (bands at 130 k-points) to 23 s (bands at 320 k-points) on 16 vCPUs, summing to 66 s.", "BoltzTraP2, band interpolation and Boltzmann transport, 3 runs (10 atoms, 8 bands): from 4 s (54 irreducible k-points) to 5 s (294 irreducible k-points) on 4 vCPUs (AMD EPYC), summing to 14 s.", "Together these used 20 vCPU-minutes."]}}